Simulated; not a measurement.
{"formula": "Cs2MoS4", "space_group": "Pnma", "property": "electronic permittivity and Born charges", "method": {"name": "HSE06 perturbation theory, with the ions held, on the structure from r²SCAN+rVV10", "program": "dft", "known_error": "In our tests of HSE06 on 19 crystals without moments, the electronic permittivity was typically 2% from the measured one, and at worst 35% too low."}, "notes": ["The indices and the reflectance, at normal incidence, hold well below the gap and above the vibrations, and the polarisability is by Clausius and Mossotti's relation. A single permittivity is a mean over directions, and the single index and the reflectance follow from the mean electronic permittivity. The principal indices are listed lowest first, and the birefringence is their spread.", "Tensors have x along a and y in the plane of a and b, and a Born tensor is that of the atom at its site's listed position, with a row for each direction of the field. An element's sites are numbered in the structure's order.", "The structure's stability wasn't tested in HSE06.", "The remaining notes are on the crystal's structure and ground state.", "The gap in r²SCAN+rVV10 is typically 20 to 30% too narrow, by our tests."], "structure": {"cell": {"a": 10.013, "b": 7.2, "c": 12.705}, "sites": [["Cs", "4c", 0.0377, 0.25, 0.168], ["Cs", "4c", 0.3405, 0.25, 0.8962], ["Mo", "4c", 0.2507, 0.25, 0.5786], ["S", "4c", 0.209, 0.25, 0.4097], ["S", "4c", 0.467, 0.25, 0.6073], ["S", "8d", 0.1611, 0.0034, 0.6492]], "relaxed_in": "r²SCAN+rVV10", "starting_structure": "a measured one from the Crystallography Open Database"}, "values": {"electronic_permittivity": 3.9, "refractive_index": 1.98, "principal_refractive_indices": [1.956, 1.97, 2.0], "birefringence": 0.044, "reflectance_below_the_gap": 0.108, "electronic_polarisability_Å3_per_formula_unit": 26.9, "electronic_permittivity_tensor": [[3.83, 0, 0], [0, 4.0, 0], [0, 0, 3.88]], "born_charges_e": [{"site": "Cs1", "mean": 1.44, "tensor": [[1.31, 0, 0.08], [0, 1.53, 0], [0.13, 0, 1.47]]}, {"site": "Cs2", "mean": 1.33, "tensor": [[1.46, 0, -0.02], [0, 1.26, 0], [0.01, 0, 1.27]]}, {"site": "Mo", "mean": 2.61, "tensor": [[2.6, 0, 0.07], [0, 2.75, 0], [0.08, 0, 2.47]]}, {"site": "S1", "mean": -1.34, "tensor": [[-0.6, 0, -0.49], [0, -0.58, 0], [-0.39, 0, -2.84]]}, {"site": "S2", "mean": -1.33, "tensor": [[-2.88, 0, -0.26], [0, -0.5, 0], [-0.34, 0, -0.61]]}, {"site": "S3", "mean": -1.35, "tensor": [[-0.94, -0.72, 0.43], [-0.82, -2.23, 0.85], [0.33, 0.77, -0.87]]}]}, "ground_state": {"method": "r²SCAN+rVV10", "program": "dft", "energy_above_hull_meV_per_atom": 0, "magnetic_order": "none"}, "run_times": {"this_property": ["HSE06 single point (28 atoms, 8 k-points): 58 s on 16 vCPUs (Intel Xeon).", "HSE06 DFPT permittivity and Born charges with their ground state (28 atoms, 8 k-points, further k-points of its own for the field's response): 3.1 min on 32 vCPUs (Intel Xeon).", "Together these used 1.9 vCPU-hours."]}}